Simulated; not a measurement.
{"formula": "MnTaTe4", "space_group": "P-3m1", "property": "orbital make-up of the electronic states", "method": {"name": "r²SCAN+rVV10, with Löwdin's projections of the states", "program": "our DFT code", "known_error": "In our tests on 61 crystals, our DFT code and VASP agreed within 0.05 eV on a centre and 1 point on a share nine times in ten, but another choice of orbitals often changes a share by 10 to 60% of itself, and typically moves a centre by 0.1 eV, or by 0.3 for an early metal's d and 0.7 for a metal's p."}, "notes": ["Our DFT code projects the states on free atoms' orbitals, made orthogonal by Löwdin's method, and our own script averages over energy, so counts and shares are approximate.", "A shell's centre is the mean energy of the middle 80% of its filled states, over all its element's atoms, and its marks are the means around their 10% and 90% points. Its count includes its share of the bonds, so a formally empty shell has one too.", "Energies are from the Fermi level, and states are counted down to −12 eV, or −17 for Ta 5d, Te 5s and Te 5p. A shell may have gaps between its marks, so its centre is a mean and needn't be a level. Weight in a distant band can pull a mark far out, and the centre too.", "Densities of states are of both spins, and are converged to about 5%, except beside narrow peaks and in dips. Those at the Fermi level are averaged over about 0.1 eV, so beside a steep edge they take in its tail.", "The rest of the states lies in shells that aren't named, such as most elements' outer s, or in no orbital, as between the atoms. Most metals' empty p shells aren't projected on, so their neighbours' counts and shares take in part of that weight.", "These states are calculated without spin–orbit coupling, which would split Ta 5d and Te 5p.", "The remaining notes are on the crystal's structure and ground state.", "r²SCAN+rVV10 can give a metal moments that are too large, or that the real one lacks, and can choose the wrong order."], "caution": "The crystal's structure or ground state is in some doubt; see the notes after the results.", "values": {"filled_shells": {"Mn 3d": {"electrons_per_atom": 5.5, "centre_eV": -3.5, "lower_mark_eV": -4.8, "upper_mark_eV": -1.9}, "Ta 5d": {"electrons_per_atom": 4.0, "centre_eV": -2.87, "lower_mark_eV": null, "upper_mark_eV": -0.4}, "Te 5s": {"electrons_per_atom": 1.9, "centre_eV": -11.56, "lower_mark_eV": -12.5, "upper_mark_eV": -7.8}, "Te 5p": {"electrons_per_atom": 4.3, "centre_eV": -3.19, "lower_mark_eV": -5.2, "upper_mark_eV": -1.2}}, "states_at_the_fermi_level_per_eV_per_atom": 0.47, "mean_states_per_eV_per_atom_in_ranges_from_the_fermi_level": {"−1.5 to 0 eV": 0.43, "−0.3 to 0 eV": 0.51, "0 to 0.3 eV": 0.51, "0 to 1.5 eV": 0.63}, "shares_at_the_fermi_level_percent": {"Ta 5d": 47, "Te 5p": 41, "Mn 3d": 7, "Te 5s": 2, "the rest": 4}, "states_at_the_fermi_level_per_eV_per_atom_of_its_element": {"Mn 3d": 0.21, "Ta 5d": 1.32, "Te 5s": 0.011, "Te 5p": 0.29}}, "structure": {"cell": {"a": 3.751, "c": 13.455}, "sites": [["Mn", "1a", 0, 0, 0], ["Ta", "1b", 0, 0, 0.5], ["Te", "2d", "1/3", "2/3", 0.1187], ["Te", "2d", "1/3", "2/3", 0.6319]], "relaxed_in": "r²SCAN+rVV10", "starting_structure": "a calculated one, made by putting other elements into a structure from the Materials Project or the Crystallography Open Database and relaxing it with the learned potential PET-OMat"}, "ground_state": {"method": "r²SCAN+rVV10", "program": "our DFT code", "energy_above_hull_meV_per_atom": 36, "magnetic_order": "ferromagnetic", "kind_of_order_is_decided_in_this_method": false}, "notes_on_the_results": {"notes": ["Part of Ta 5d lies far down, among the s bands, which pull its lower mark down to −7.5 eV, so that isn't given as a value.", "Within 1.5 eV of the Fermi level the density of states, per eV and atom and averaged over about 0.1 eV, is highest (1.19) at the upper end of that range. Within 1.5 eV of the Fermi level it is lowest (0.34) at −0.80 eV.", "The remaining notes are on the crystal's structure and ground state.", "The magnetic order is undecided, since the lowest states are too close to rank with confidence."]}, "run_times": {"this_property": ["Our DFT code, r²SCAN+rVV10 single point with density of states, 2 runs (6 atoms, 2,000-point k-mesh for the density of states, spin-polarised): 28 s (363 k-points) and 39 s (1,156 k-points) on 16 vCPUs (AMD EPYC)."]}}